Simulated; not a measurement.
{"material": "amorphous Hf₈₁Zr₁₉ oxide", "family": "amorphous high-κ oxides", "design": {"base": "Hf", "second": "Zr", "second_percent": 19, "third": null, "third_percent": 0, "fourth": null, "fourth_percent": 0, "nitrogen": 0}, "nominal_atomic_percent": {"Hf": 27.0, "O": 66.67, "Zr": 6.33}, "method": "One cell of this glass, which learned potentials quenched from the melt and DFT then relaxed. One cell's values scatter about the glass's. Springs kept the hot anions from pairing. So fast a quench leaves more disorder than a real glass has, and the composition may really crystallise or unmix. VASP then calculated the cells in r²SCAN+rVV10 at one k-point, without spin. A cell counts as relaxed if no force is over 0.15 eV/Å. A learned potential proposes how the ions follow a strain or a field, and directions in which it slides are pinned. That can leave one cell's modulus a fifth too high. The moduli are Voigt's averages, an upper bound. Neighbours are counted within 1.32 times the cation's usual distance to its three nearest anions, and their means are over the cations. The mean bond length averages each kind of bond's median. The formation energy is from the elements' crystals and molecules, whose runs had their own cutoff and k-meshes, with no correction. The electrons' responses are plain r²SCAN's. The spectrum is of independent electrons on a finer mesh, with the empty bands raised by HSE06's shift. Tauc's line is fitted where α is 30,000 to 200,000 per cm, and no gap is given where it ends well below the cells' lowest transitions. The index is at 633 nm, from ε∞ in a finite field, with that spectrum's dispersion.", "check_against_measurements": {"summary": "Against measurements on dense films and bulk glasses of oxides and oxynitrides, this method's mean error, and its root-mean-square error in a change, were: density 1% low and 5% (45 cases); Young's modulus 18% low and 21% (29 cases); index 1% high and 3% (34 cases); dielectric constant κ 3% low and 37% (76 cases); Tauc gap 13% low and 23% (31 cases, and 1 with no value). Over amorphous materials of all sorts, they were 1% high and 2% for 50 bond lengths, and 1% high and 13% for 53 coordination numbers. No formation energy or thermal conductivity was compared.", "properties": {"density": {"bar": "met", "least_change_taken_as_resolved": "12%"}, "Young's modulus": {"bar": "missed, with an error in a change of 21% (23% among films), against a bar of 11% and 64% for predicting no change", "least_change_taken_as_resolved": "26%"}, "refractive index": {"bar": "missed, with an error in a change of 4.1% among films, against a bar of 3.5% and 19% for predicting no change", "least_change_taken_as_resolved": "7%"}, "dielectric constant κ": {"bar": "missed, with an error in a change of 37% (45% among films), against a bar of 15% and 90% for predicting no change", "least_change_taken_as_resolved": "57%"}, "Tauc gap": {"bar": "missed, with an error in a change of 23%, against a bar of 9% and 39% for predicting no change", "least_change_taken_as_resolved": "26%"}, "mean bond length": {"bar": "missed, with an error in a change of 2.7% among films, against a bar of 2% and 22% for predicting no change", "least_change_taken_as_resolved": "4%"}, "mean coordination number": {"bar": "missed, with an error in a change of 13% (15% among films), against a bar of 10% and 69% for predicting no change", "least_change_taken_as_resolved": "17%"}}}, "atoms_in_the_cell": {"Hf": 27, "O": 68, "Zr": 7}, "density_g_per_cm3": 8.354, "youngs_modulus_gpa": 134.692, "mean_coordination": 6.353, "mean_bond_length_angstrom": 2.107, "formation_energy_ev_per_atom": -3.69, "static_dielectric_constant": 18.052, "refractive_index": 2.077, "tauc_gap_ev": 5.366, "bulk_modulus_gpa": 110.3, "shear_modulus_gpa": 51.945, "electronic_dielectric_constant": 4.188, "hse06_gap_between_levels_at_gamma_ev": 5.138, "failures": [], "structure_from_the_learned_potential": {"cubic_cell_side_angstrom": 11.004, "positions_angstrom": {"Hf": [[4.869, 1.28, 8.843], [10.794, 2.908, 7.759], [9.501, 3.84, 2.718], [3.065, 9.959, 3.581], [3.298, 5.092, 1.61], [3.379, 2.702, 3.542], [5.137, 4.187, 6.27], [0.505, 7.019, 3.329], [2.524, 1.587, 6.473], [6.342, 3.226, 1.431], [7.533, 1.686, 4.869], [7.852, 6.205, 0.181], [1.14, 4.45, 5.155], [8.341, 4.565, 6.238], [2.597, 3.686, 9.088], [7.215, 7.2, 7.875], [3.525, 1.201, 0.729], [0.292, 4.994, 0.072], [0.075, 1.198, 1.348], [10.225, 10.602, 7.109], [3.007, 7.352, 5.649], [8.204, 8.355, 4.853], [4.942, 8.203, 1.47], [1.882, 10.631, 9.394], [10.051, 8.184, 9.696], [0.339, 0.7, 4.42], [7.874, 1.668, 8.05]], "O": [[7.312, 8.976, 6.528], [0.459, 3.943, 9.317], [6.155, 9.709, 0.945], [3.901, 2.599, 10.229], [1.239, 0.165, 2.69], [9.416, 9.065, 8.079], [5.592, 1.411, 0.928], [10.218, 1.854, 3.177], [3.995, 9.121, 5.466], [6.622, 4.756, 5.028], [2.551, 4.611, 3.543], [8.609, 0.788, 6.265], [3.653, 7.043, 0.243], [10.449, 4.303, 6.278], [4.021, 0.381, 7.209], [4.451, 3.143, 7.936], [6.844, 2.706, 6.462], [6.541, 5.198, 7.597], [5.4, 8.256, 7.908], [6.646, 6.957, 1.588], [3.872, 5.302, 8.92], [7.362, 4.264, 10.867], [9.6, 5.572, 1.07], [4.963, 9.352, 3.149], [3.059, 9.362, 1.494], [1.864, 3.666, 6.974], [0.43, 9.513, 10.394], [3.863, 0.045, 10.04], [8.659, 6.678, 9.251], [7.592, 4.546, 2.453], [4.088, 2.621, 5.445], [4.157, 5.747, 5.601], [10.629, 3.193, 1.039], [2.002, 1.676, 8.49], [4.32, 6.569, 2.711], [8.438, 6.608, 6.282], [8.735, 3.361, 4.616], [1.059, 10.218, 7.673], [8.834, 3.497, 7.946], [5.02, 3.84, 2.927], [6.159, 6.531, 9.761], [0.307, 1.425, 6.39], [1.426, 6.235, 1.621], [0.266, 8.522, 1.872], [7.211, 1.79, 2.842], [10.318, 10.111, 5.129], [6.116, 0.196, 4.883], [0.458, 6.829, 10.159], [2.737, 8.809, 9.723], [1.592, 2.485, 4.543], [4.991, 4.529, 0.531], [2.252, 0.119, 5.072], [8.796, 8.225, 0.269], [10.804, 4.995, 3.6], [9.619, 7.665, 3.567], [2.792, 2.859, 1.624], [6.441, 0.18, 8.081], [4.006, 0.78, 2.81], [6.517, 2.453, 9.338], [1.19, 6.436, 5.261], [2.254, 4.629, 10.886], [7.929, 9.785, 3.299], [2.715, 7.351, 7.532], [6.649, 7.422, 4.308], [2.026, 8.274, 3.91], [9.599, 10.978, 1.142], [1.567, 0.895, 0.029], [9.796, 1.149, 8.555]], "Zr": [[6.155, 10.924, 2.504], [3.98, 7.344, 9.052], [9.341, 9.186, 1.915], [5.517, 10.021, 6.485], [5.692, 4.421, 9.54], [1.77, 8.131, 0.45], [6.101, 5.808, 3.358]]}}, "structure_relaxed_by_dft": {"cubic_cell_side_angstrom": 10.917, "positions_angstrom": {"Hf": [[4.763, 1.177, 8.902], [10.679, 2.774, 7.751], [9.358, 3.78, 2.764], [3.059, 9.912, 3.586], [3.412, 5.179, 1.522], [3.291, 2.679, 3.427], [4.984, 4.172, 6.462], [0.547, 6.891, 3.255], [2.606, 1.619, 6.435], [6.29, 3.196, 1.242], [7.119, 2.07, 4.914], [8.04, 6.375, 0.28], [1.057, 4.359, 5.128], [8.307, 4.675, 6.296], [2.605, 3.555, 9.058], [7.412, 7.479, 7.864], [3.399, 0.814, 0.769], [0.35, 4.971, 0.093], [0.314, 1.388, 1.445], [9.493, 10.444, 7.053], [3.172, 7.218, 5.362], [8.236, 8.411, 4.629], [5.056, 8.193, 1.395], [1.689, 10.457, 9.218], [10.177, 8.216, 9.384], [0.271, 0.598, 4.507], [7.686, 1.8, 8.161]], "O": [[7.507, 9.252, 6.31], [0.495, 3.792, 9.317], [6.183, 9.707, 0.852], [3.617, 2.328, 10.24], [1.19, 10.911, 2.795], [8.637, 9.07, 8.388], [5.46, 1.36, 0.896], [10.251, 1.906, 3.261], [4.051, 9.048, 5.357], [6.495, 4.328, 4.997], [2.467, 4.531, 3.353], [8.307, 1.072, 6.244], [3.74, 7.018, 0.166], [10.374, 4.287, 6.344], [3.948, 0.229, 7.213], [4.062, 2.728, 7.75], [6.528, 2.769, 6.758], [6.579, 5.315, 7.469], [5.474, 8.276, 7.725], [6.663, 6.929, 1.626], [4.107, 5.084, 8.559], [7.525, 4.394, 10.815], [9.658, 5.659, 1.222], [4.999, 9.278, 3.072], [3.117, 9.487, 1.352], [1.825, 3.606, 6.942], [0.45, 9.388, 10.499], [3.725, 10.74, 9.893], [8.782, 6.599, 9.183], [7.455, 4.497, 2.462], [4.161, 2.642, 5.278], [4.378, 5.651, 5.248], [10.49, 3.251, 1.062], [1.752, 1.499, 8.356], [4.312, 6.592, 2.68], [8.513, 6.707, 6.273], [8.698, 3.385, 4.697], [0.226, 9.591, 7.971], [8.736, 3.555, 7.983], [4.832, 3.818, 2.613], [6.264, 6.739, 9.692], [0.151, 1.247, 6.414], [1.508, 6.176, 1.552], [0.421, 8.418, 1.877], [7.111, 1.913, 2.819], [9.98, 9.952, 5.132], [6.062, 0.293, 4.792], [0.531, 6.755, 10.052], [2.606, 8.603, 9.423], [1.621, 2.408, 4.619], [4.994, 4.512, 0.296], [2.198, 0.032, 5.158], [8.952, 8.263, 0.189], [10.667, 4.949, 3.636], [9.637, 7.635, 3.482], [2.28, 2.301, 1.711], [6.391, 0.21, 8.115], [4.02, 0.752, 2.858], [6.314, 2.56, 9.485], [1.333, 6.319, 5.163], [2.335, 4.588, 10.792], [7.937, 9.726, 3.08], [2.912, 7.115, 7.27], [6.681, 7.261, 4.383], [2.134, 8.142, 3.764], [9.672, 0.206, 1.1], [1.471, 0.686, 10.86], [9.551, 1.094, 8.533]], "Zr": [[6.179, 10.891, 2.484], [4.039, 7.291, 8.84], [9.528, 9.313, 1.759], [5.516, 10.026, 6.408], [6.041, 4.69, 9.452], [1.832, 8.052, 0.423], [6.01, 5.698, 3.477]]}}, "run_times": ["melt and quench on the learned potential PET-MAD-S 1.6 (with VASP's single points, to correct its pressure), 6 runs (99 to 102 atoms): 5,517 to 12,728 s each on 4 vCPUs (AMD EPYC, Intel Xeon).", "r²SCAN+rVV10 relaxation in VASP, 6 runs (99 to 102 atoms): 254 to 931 s each on 16 vCPUs (AMD EPYC, Intel Xeon).", "r²SCAN response to a field in VASP, 4 runs (99 to 102 atoms): 890 to 2,218 s each on 16 vCPUs (AMD EPYC, Intel Xeon).", "r²SCAN+rVV10 force constants in VASP, 4 runs (99 to 102 atoms): 516 to 913 s each on 16 vCPUs (AMD EPYC).", "r²SCAN+rVV10 elastic constants in VASP, 6 runs (99 to 102 atoms): 787 to 1,618 s each on 16 vCPUs (AMD EPYC, Intel Xeon).", "HSE06 levels in VASP, 4 runs (99 to 102 atoms): 236 to 377 s each on 16 vCPUs (AMD EPYC, Intel Xeon).", "r²SCAN optical spectrum in VASP, 4 runs (99 to 102 atoms): 540 to 935 s each on 16 vCPUs (AMD EPYC, Intel Xeon)."]}